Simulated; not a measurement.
{"what": "the B 1s, O 1s and Ge 2p XPS lines at a defect", "defect": "a dangling bond on Si, backed by two Ge and one O", "passivant": "B in place of the Si", "place": "0.4 Å into the Si₀.₇₅Ge₀.₂₅ from interface 4, the lower (001) face of Si₀.₇₅Ge₀.₂₅ under SiO₂", "stack": "HfO₂/SiO₂ on Si₀.₇₅Ge₀.₂₅(001)", "series": ["XPS lines: one dangling bond's passivants (at H114, a dangling bond on Si, backed by two Ge and one O) in a stack of HfO₂/SiO₂ on Si₀.₇₅Ge₀.₂₅(001), by the passivant"], "model": "The clean cell has 289 atoms and is 10.9 × 10.9 Å in the plane. It repeats 16 Å of Si₀.₇₅Ge₀.₂₅, 6 Å of amorphous SiO₂, 10 Å of amorphous HfO₂ and 6 Å of amorphous SiO₂, with no vacuum. The cell is a periodic stack of 16 Å of Si₀.₇₅Ge₀.₂₅(001), at Si's r²SCAN lattice in the plane, and 10 Å of amorphous HfO₂, of about 9.5 g/cm³, with 6 Å of amorphous SiO₂ between them on each side. The alloy is ordered, and its outermost plane on each face is all Si. The channel's two faces have 24 Si–O and 4 Si–H bonds, and 2 Si–Si between their own atoms. The film has just enough oxygen to close every shell. The learned potentials NEP89 and PET-MAD melted the film and cooled it over about 160 ps, with restraints that kept the faces' chosen bonds, the layers and a small dipole, and kept it from crystallising. It was chosen from several such quenches for a clean gap and a weak field in the channel, in r²SCAN, as HfO₂/SiO₂ on Si(001), whose elements were then changed. r²SCAN made and undid 12 defects in it, to let it settle, and relaxed its atoms and its period. A real interface has many local structures, and this is only one model.", "method": "XPS binding energies by ΔSCF in VASP 6.6.1, with plane waves to 420 eV and PAW potentials, in the screened hybrid HSE06, the meta-GGA r²SCAN and the GGA PBEsol, each self-consistent. A binding energy is the total energy with one core electron taken from one atom, less the ground state's, with the atoms held. The valence electrons relax about the hole. The hole is spherical and has no spin, and the other core electrons are frozen, so there are no multiplets, spin–orbit splittings, satellites or widths. The structures were relaxed beforehand in our DFT code's HSE06. The runs have the one k-point (¼, ¼, ¼). The electron leaves the cell, and the hole's periodic images are removed by this study's own solution of Komsa and Pasquarello's model, with the layers' calculated optical permittivities. That leaves a lone hole at its nearest interface, with the thick layer on each side going on for ever, and with any layer of under 8.5 Å between them as it is. No layer has free carriers. The defect has the lowest form that a search found near its site, from starts that were built by rule or proposed by learned potentials. It's named as it was built, and its bonds show what it became. Only a few of the added and near atoms have a hole. Most near ones were picked for a bond to an added atom or for the largest change of their potential in our DFT code, so they aren't typical. Each charge has the spin that a search for lower electronic states found in our DFT code, and keeps it with the hole. Of the charges that stayed at the defect, those given are up to three that HSE06 has lowest as the Fermi level crosses the gap of Si₀.₇₅Ge₀.₂₅, with the one at its top, and the neutral one of a bare O vacancy. None under −4 was tried, and those over +4 only for some impurities and added protons. The defect's own images are removed by that model too, with static permittivities, and its cell is lined up with the clean stack at the far atoms. The PAW files are B_GW, Ge_d_GW, H, Hf_sv_GW, O and Si_GW. VASP's warning from BRMIX comes once, as a charged cell's run starts from neutral atoms' densities, and is harmless there. Where mixing didn't settle, a run went on by direct minimisation, and any error from FEXCP is that first try's.", "known_errors": "Against measurements, this study's HSE06 values (r²SCAN's at metals) were off on average by 0.32 eV (28.4%) in 55 shifts of atoms at interfaces or defects (with the right sign in 50 of the 51 of 0.3 eV or more), 0.33 eV (12.1%) in 16 shifts between layers (with the right sign in 16 of the 16 of 0.3 eV or more) and 0.42 eV (42% of a typical shift of 1 eV) in 38 lines counted from another element's or from a metal's Fermi level. Our marks are 25% with nine right signs in ten for each of the first two groups, and 0.5 eV for the third. By those, the first misses. Without GeO₂'s values, whose miss led us to change Ge's PAW file, the first group was 0.29 eV (26.6%) off, and the first misses. 49 more measured values have no calculated one. A measured peak's assignment to a bonding is itself often inferred, and some were measured on another shell, as Ga's and Ge's 3d. Of the shifts in the first two groups, O's 12 were 0.50 eV (32.1%) off; Ge's 5 were 0.70 eV (39%) off, too small. As a test of the frozen core, HSE06's shifts between gas molecules were set against all-electron ΔSCF in PySCF: B 1s was, in one shift, 0.33 eV (7%) too large; O 1s was, on average over 15 shifts, 0.02 eV (1%) off; Ge 2p was, on average over 4 shifts, 0.04 eV (1%) too large. In r²SCAN, a cell of twice the area moved six shifts in three clean stacks by up to 0.04 eV (4% of a shift of 1 eV), and a 4 × 4 mesh of k-points by up to 0.01. A shift between two layers includes this model's interface dipole. Its error can only be judged from the band offsets, which have the functional's own error too. In our DFT code's HSE06 its barrier for holes from amorphous HfO₂ into amorphous SiO₂, as a mean over its interfaces, is 0.54 eV (53%) under the median of 2 laboratories' measurements. Over this study's defects the size checks average 0.02, 0.03 and 0.07 eV at charges 0, ±1 and ±2 (about 9, 3 and 6% of the initial-state changes), though far-reaching forms have none. At ±3 and ±4, where few have one, the correction for the defect's images averages 0.4 eV (25%). No higher charge has one, so those are the least sure. ", "notes": ["A hole and its periodic images can pull an empty level under the filled ones, and the lowest state then has electrons in that level, which sudden photoemission need not put there. Where that happened or was likely, or the run didn't settle, the value is instead that of the state which direct minimisation reaches from the ground state's orbitals, with no empty bands, of which VASP warns. That is so in r²SCAN and PBEsol for O212 in the clean stack, O247 in the clean stack and O142 in the clean stack, and in r²SCAN for B290 in charge 0.", "No value is given where the hole pulls an empty level under the filled ones, and draws electrons into it, which sudden photoemission need not do. That is so in PBEsol for B290 in charge 0."], "conventions": "A shift is positive where the binding energy is higher, and counts from a layer's mean line in the clean stack: O 1s from that of the amorphous SiO₂ between interfaces 1 and 2 and Ge 2p from that of the Si₀.₇₅Ge₀.₂₅. A mean line is that of the layer's regular inner atoms, with their mean initial state and the mean screening of up to three of them. A shift's initial-state part is that of the core's Kohn–Sham level in the ground state, and its final-state part is the rest, which comes from how the hole is screened. Each binding energy is calculated as a difference from the same line in a gas, and put on an absolute scale by the measured B 1s at 202.85 eV in BF₃ (as given in Beach, Lawrence Berkeley Laboratory report LBL-19459, 1985) and O 1s at 539.9 eV in H₂O (as given in Huang, J. Chem. Theory Comput., 20, 7990, 2024). A shift uses no measured value. The valence edge of Si₀.₇₅Ge₀.₂₅ is its bulk's, at the layer's middle in the clean stack, in each functional's own bands, and a crystal's includes spin–orbit coupling. Its distance from this cell's last filled level is our DFT code's, with r²SCAN's for PBEsol. A measurement from the Fermi level is higher by that level's height over the edge. An IAO charge is an atom's charge in our DFT code's intrinsic atomic orbitals, in HSE06, without the hole. Atoms keep their numbers in the clean stack. A depth counts from the plane that divides two layers, which an interface's own atoms can lie on either side of. Interface 1 is the upper (001) face of Si₀.₇₅Ge₀.₂₅ under SiO₂. Interface 2 is the first interface of SiO₂ with HfO₂. Interface 3 is the second interface of SiO₂ with HfO₂. Interface 4 is the lower (001) face of Si₀.₇₅Ge₀.₂₅ under SiO₂. Added atoms follow the last. A change is an atom's binding energy with the defect, less its own in the clean stack. Places in Å count from the defect's centre, with z across the layers.", "mean_lines_of_the_clean_stack": [{"line": "Ge 2p", "layer": "Si₀.₇₅Ge₀.₂₅", "inner_atoms": 16, "of_which_a_hole_counts_in_the_mean": 1, "shift_eV": "the zero", "Ge 2p binding energy from the valence edge of Si₀.₇₅Ge₀.₂₅, less that of gaseous GeH₄ from the vacuum, eV": {"HSE06": -7.98, "r²SCAN": -7.84, "PBEsol": -7.61}, "standard_deviation_of_their_initial_state_shifts_in_PBEsol_eV": 0.04, "slope_of_the_layer's_initial_state_shifts_along_z_in_PBEsol_eV_per_nm": 0.04, "part of the line that is screening by the other layers, in the continuum model, eV": 0.02}, {"line": "O 1s", "layer": "amorphous SiO₂ between interfaces 1 and 2", "inner_atoms": 14, "of_which_a_hole_counts_in_the_mean": 3, "shift_eV": "the zero", "O 1s binding energy from the valence edge of Si₀.₇₅Ge₀.₂₅, eV": {"HSE06": 532.23, "r²SCAN": 532.53, "PBEsol": 532.67}, "standard_deviation_of_their_initial_state_shifts_in_PBEsol_eV": 0.16, "slope_of_the_layer's_initial_state_shifts_along_z_in_PBEsol_eV_per_nm": -0.34, "part of the line that is screening by the other layers, in the continuum model, eV": -0.55}, {"line": "O 1s", "layer": "amorphous HfO₂", "inner_atoms": 27, "of_which_a_hole_counts_in_the_mean": 3, "shift_eV": {"HSE06": -1.34, "r²SCAN": -1.39, "PBEsol": -1.31}, "O 1s binding energy from the valence edge of Si₀.₇₅Ge₀.₂₅, eV": {"HSE06": 530.89, "r²SCAN": 531.14, "PBEsol": 531.36}, "standard_deviation_of_their_initial_state_shifts_in_PBEsol_eV": 0.23, "slope_of_the_layer's_initial_state_shifts_along_z_in_PBEsol_eV_per_nm": 0.02, "part of the line that is screening by the other layers, in the continuum model, eV": 0.01}, {"line": "O 1s", "layer": "amorphous SiO₂ between interfaces 3 and 4", "inner_atoms": 16, "of_which_a_hole_counts_in_the_mean": 3, "shift_eV": {"HSE06": 0.05, "r²SCAN": 0.04, "PBEsol": 0.03}, "O 1s binding energy from the valence edge of Si₀.₇₅Ge₀.₂₅, eV": {"HSE06": 532.28, "r²SCAN": 532.57, "PBEsol": 532.7}, "standard_deviation_of_their_initial_state_shifts_in_PBEsol_eV": 0.33, "slope_of_the_layer's_initial_state_shifts_along_z_in_PBEsol_eV_per_nm": -0.11, "part of the line that is screening by the other layers, in the continuum model, eV": -0.55}], "the_same_atoms_in_the_clean_stack": [{"atom": "O110", "place": "0.1 Å into the amorphous SiO₂ from interface 4", "bonds_angstrom": {"Si4": 1.632, "Si3": 1.632}, "bond_angles_degrees": [145], "iao_charge": -0.9, "O 1s shift, eV": {"HSE06": -1.19, "r²SCAN": -1.17, "PBEsol": -1.14}, "parts_of_PBEsol's_shift_eV": {"initial_state": -0.15, "final_state": -0.99}}, {"atom": "Ge15", "place": "1.8 Å into the Si₀.₇₅Ge₀.₂₅ from interface 4", "bonds_angstrom": {"Si7": 2.359, "Si4": 2.364, "Si20": 2.377, "Ge23": 2.428}, "iao_charge": -0.21, "Ge 2p shift, eV": {"HSE06": -0.08, "r²SCAN": -0.08, "PBEsol": -0.07}, "parts_of_PBEsol's_shift_eV": {"initial_state": -0.14, "final_state": 0.07}}], "with_the_defect": [{"charge": "0", "net_spin_moment_mu_B": 0, "Fermi levels at which our DFT code's HSE06 has it lowest of the charges that stayed at the defect, in eV over the valence edge of Si₀.₇₅Ge₀.₂₅ where that layer comes nearest, in a gap of 0.91 eV": [0.0, 0.91], "place": "0.9 Å into the Si₀.₇₅Ge₀.₂₅ from interface 4", "new_bonds_angstrom": {"Ge10–B290": 2.07, "Ge15–B290": 2.09, "O110–B290": 1.33}, "atoms_with_a_hole": [{"atom": "B290", "which": "added", "place": "0.9 Å into the Si₀.₇₅Ge₀.₂₅ from interface 4", "bonds_angstrom": {"O110": 1.334, "Ge10": 2.073, "Ge15": 2.085}, "bond_angles_degrees": [115, 115, 126], "iao_charge": 0.08, "B 1s binding energy from the valence edge of Si₀.₇₅Ge₀.₂₅, eV": {"HSE06": 189.93, "r²SCAN": 190.09}}, {"atom": "O110", "which": "bonded to the added B", "place": "0.2 Å into the Si₀.₇₅Ge₀.₂₅ from interface 4", "bonds_angstrom": {"B290": 1.334, "Si3": 1.662}, "bond_angles_degrees": [136], "iao_charge": -0.61, "O 1s shift, eV": {"HSE06": -0.64, "r²SCAN": -0.65, "PBEsol": -0.63}, "parts_of_PBEsol's_shift_eV": {"initial_state": 0.47, "final_state": -1.1}, "change_eV": {"HSE06": 0.55, "r²SCAN": 0.52, "PBEsol": 0.51}, "parts_of_PBEsol's_change_eV": {"initial_state": 0.62, "final_state": -0.11}}, {"atom": "Ge15", "which": "bonded to the added B", "place": "1.7 Å into the Si₀.₇₅Ge₀.₂₅ from interface 4", "bonds_angstrom": {"B290": 2.085, "Si7": 2.381, "Si20": 2.396, "Ge23": 2.431}, "iao_charge": -0.06, "Ge 2p shift, eV": {"HSE06": -0.12, "r²SCAN": -0.12, "PBEsol": -0.11}, "parts_of_PBEsol's_shift_eV": {"initial_state": -0.19, "final_state": 0.08}, "change_eV": {"HSE06": -0.04, "r²SCAN": -0.04, "PBEsol": -0.04}, "parts_of_PBEsol's_change_eV": {"initial_state": -0.05, "final_state": 0.01}}], "near_atoms_angstrom": {"B290": [0.0, 0.0, 0.0], "O110": [-0.78, -0.79, -0.73], "Ge10": [-0.91, 1.72, 0.72], "Ge15": [1.69, -0.91, 0.82], "Si3": [-1.79, -2.08, -0.44], "Si19": [-2.29, 0.37, 2.2], "Si20": [0.53, -2.36, 2.34], "Si18": [0.48, 3.08, 2.15], "Si11": [-3.58, -1.01, 0.73], "Si28": [-0.91, -0.97, 3.58], "Si12": [-0.75, -3.67, 0.87], "O113": [-1.91, -2.78, -1.89], "Ge23": [3.17, 0.45, 2.18], "Si7": [3.33, -2.14, -0.38], "Si1": [-2.19, 3.42, -0.46], "O155": [-1.43, -1.09, -3.99], "Si29": [1.79, 1.77, 3.6]}, "PBEsol's initial-state changes of the near atoms' lines, with no hole, eV": {"O110 1s": 0.62, "Ge10 2p": -0.05, "Ge15 2p": -0.05, "Si3 2p": 0.21, "Si19 2p": 0.0, "Si20 2p": -0.02, "Si18 2p": -0.05, "Si11 2p": 0.03, "Si28 2p": -0.02, "Si12 2p": 0.01, "O113 1s": 0.12, "Ge23 2p": -0.05, "Si7 2p": 0.08, "Si1 2p": 0.07, "O155 1s": 0.02, "Si29 2p": -0.05}}], "agreement_of_the_functionals_on_the_changes": {"margin": 0.1, "all methods": {"on_each_atom's_sign": {"agree": 1, "disagree": 0, "too_close_to_tell": 1}, "on_each_pair's_order": {"agree": 1, "disagree": 0}}, "r²SCAN against HSE06": {"on_each_atom's_sign": {"agree": 1, "disagree": 0, "too_close_to_tell": 1}, "on_each_pair's_order": {"agree": 1, "disagree": 0}, "mean_difference": -0.015, "mean_absolute_difference_as_percent_of_the_mean_size": 5.1, "mean_absolute_difference_in_changes_between_atoms_as_percent_of_their_mean_size": 5.1}, "PBEsol against HSE06": {"on_each_atom's_sign": {"agree": 1, "disagree": 0, "too_close_to_tell": 1}, "on_each_pair's_order": {"agree": 1, "disagree": 0}, "mean_difference": -0.02, "mean_absolute_difference_as_percent_of_the_mean_size": 6.8, "mean_absolute_difference_in_changes_between_atoms_as_percent_of_their_mean_size": 6.8}}, "median minutes for one hole on 32 CPUs, with each functional starting from the last one's orbitals": {"PBEsol": 11.4, "r²SCAN": 11.9, "HSE06": 81.7}, "run_times": ["single points of the ground state in VASP, in PBEsol, then r²SCAN, then HSE06, 2 runs (288 to 289 atoms): 5,301 to 8,629 s each on 32 vCPUs (AMD EPYC).", "single points with a core hole in VASP, in PBEsol, then r²SCAN, then HSE06, 15 runs (288 to 289 atoms): 3,766 to 10,759 s each on 32 vCPUs (AMD EPYC, Intel Xeon).", "single points with a core hole and no empty bands in VASP, from PBEsol's ground state, in PBEsol, then r²SCAN, 4 runs (288 to 289 atoms): 1,570 to 3,064 s each on 32 vCPUs (AMD EPYC, Intel Xeon)."]}